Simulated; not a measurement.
{"formula": "C15H13F", "space_group": "Cc", "property": "point defect", "of": {"defect": "C vacancy", "site": ["C", "4a", 0.0523, 0.0901, 0.1128]}, "method": {"name": "r²SCAN+rVV10 supercell at one k-point, searched from several starting structures in PBEsol, corrected for its size, and set against HSE06's band edges", "program": "VASP 6.6.1, with our DFT code for the band edges and the permittivity, and pydefect 0.10.1 for the correction"}, "notes": ["The remaining notes are on the crystal's structure and ground state.", "In a crystal of molecules, the gap in r²SCAN+rVV10 was typically 35 to 45% narrower than by G₀W₀ in our tests."], "caution": "Some of these results are doubtful; see the notes after them.", "values": {"host_band_gap_eV": 4.23, "stable_charges": [0], "transition_levels": [], "formation_energy_with_fermi_level_at_valence_band_top_eV": {"+1": 1.04, "0": 0.69, "-1": 5.2}, "formation_energy_with_fermi_level_in_mid_gap_eV": 0.69, "growth_for_these_energies": {"chemical_potentials_from_elements_at_0_K_eV": {"C": 0.0}, "in_equilibrium_with": ["the phases into which the crystal would decompose, in its place", "elemental C", "solid CH₄ from the Materials Project"]}}, "structure": {"cell": {"a": 7.68, "b": 17.236, "c": 8.01, "beta": 92.86}, "sites": [["C", "4a", 0, 0.0322, 0], ["C", "4a", 0.0069, 0.2703, 0.5576], ["C", "4a", 0.0523, 0.0901, 0.1128], ["C", "4a", 0.1819, 0.2661, 0.5575], ["C", "4a", 0.2371, 0.1378, 0.7001], ["C", "4a", 0.2416, 0.3942, 0.4235], ["C", "4a", 0.2718, 0.1904, 0.5732], ["C", "4a", 0.291, 0.3361, 0.5386], ["C", "4a", 0.3241, 0.0671, 0.7116], ["C", "4a", 0.3456, 0.4591, 0.4036], ["C", "4a", 0.3718, 0.291, 0.0524], ["C", "4a", 0.3987, 0.1708, 0.4608], ["C", "4a", 0.4499, 0.3443, 0.6307], ["C", "4a", 0.4456, 0.0472, 0.596], ["C", "4a", 0.4832, 0.0997, 0.4706], ["H", "4a", 0.0118, 0.5084, 0.1038], ["H", "4a", 0.0791, 0.4145, 0.8805], ["H", "4a", 0.0804, 0.0188, 0.4859], ["H", "4a", 0.1743, 0.0848, 0.1859], ["H", "4a", 0.1223, 0.3877, 0.3472], ["H", "4a", 0.1433, 0.1525, 0.792], ["H", "4a", 0.2793, 0.2795, 0.9469], ["H", "4a", 0.2969, 0.2904, 0.1651], ["H", "4a", 0.2977, 0.028, 0.813], ["H", "4a", 0.3077, 0.5024, 0.3105], ["H", "4a", 0.4306, 0.212, 0.3648], ["H", "4a", 0.4273, 0.3485, 0.0385], ["H", "4a", 0.4933, 0.2989, 0.717], ["F", "4a", 0.4316, 0.1583, 0.058]], "relaxed_in": "r²SCAN+rVV10", "starting_structure": "a measured one from the Crystallography Open Database"}, "ground_state": {"method": "r²SCAN+rVV10", "program": "our DFT code", "energy_above_hull_meV_per_atom": 170, "magnetic_order": "none"}, "notes_on_the_results": {"notes": ["Charges from +2 to −2 were calculated, in a supercell of 116 atoms whose images lie 9.4 Å apart. There, at one mean-value k-point, away from Γ, VASP relaxed ten defect structures with PBEsol, and then, with r²SCAN+rVV10, the best at each charge that the defect held. A relaxation stops, often at its first step in the second functional, once it is predicted to gain under 4 meV more in the first or 8 meV in the second, and that gain is counted. One that runs out of steps may have up to 50 meV left. The size correction (after Kumagai and Oba) uses a static permittivity of 2.8 to 3.3 by axis. Of three sites it is on the one that is lowest at a charge of 0, by 0.49 and 2.62 eV in PBEsol. Its other charges were started only there, and on another site its levels may differ. Of the 15 sites that C has, only three were calculated.", "Aligned by the mean electrostatic potential, HSE06's valence-band top lies 0.38 eV below r²SCAN+rVV10's, and its conduction-band bottom 0.39 eV above r²SCAN+rVV10's, whose gap is 3.45 eV with the supercell's settings. Unless it is said below, a deep level stays put while those edges move, so its depth changes by that edge's shift.", "The defect is neutral at every Fermi level, with no level in the gap. No positive state was found to be stable in the gap (though the crossing (+1/0) lies only 0.35 eV inside the valence band). No negative state was found to be stable in the gap (though the crossing (0/−1) lies only 0.28 eV inside the conduction band).", "At a charge of 0, one H atom nearby moves 1.9 Å, into the empty site, and then has 1 C at 1.10 Å, while one other H atom moves 1.2 Å, and 3 atoms have between them formed 1 C–H bond of 1.10 Å and 1 C–C bond of 1.50 Å.", "At a charge of −2 it or the atoms near it can rearrange, but the best such structure that was found misses being stable by 0.55 eV where it comes nearest: one H atom nearby moves 1.8 Å away from the site, and then has 1 C at 1.11 Å, while 2 other H atoms move 1.1 to 1.8 Å towards the site, and 4 atoms have between them formed 1 C–H bond of 1.11 Å and 1 C–C bond of 1.40 Å.", "By these energies the crystal can't form from F₂ and H₂ at 1000 K and 1 bar (−1.09 eV for F and −0.71 eV for H), so, of the growths that its competing phases allow, the one that needs the least of those gases is taken, whether or not it is the best. These energies put the crystal 170 meV per atom above its competing phases of other formulas, so it is taken as level with them, which narrows the chemical potentials' range or fixes them.", "These numbers aren't settled, and are only for information. With the Fermi level at the valence-band top, the formation energy came out at 9.70 eV at a charge of −2.", "No growth is in equilibrium with so unstable a crystal. Its own atoms' chemical potentials are on average 0.17 eV higher than those that are used, and one element's may be many times that, which would shift the formation energies, but not the levels.", "At a charge of +1, where it isn't stable, the last carriers may be the band's own, which only so small a cell holds near the defect. Only the nearest neighbours are listed, so longer bonds may be left out. HSE06 often makes so wide a gap too narrow, by a few tenths of an eV or, in the widest, by over 2 eV, so levels may lie further from one edge or both than is given, and one just inside the true gap may be missed. The edges' error also passes into the formation energies of charged states, and of those with a shallow or localised carrier.", "The remaining notes are on the crystal's structure and ground state.", "Its volume ends 6% smaller than in the measured structure from which it began. The calculation leaves out thermal and zero-point expansion."], "on_the_method": {"known_error": "This sort of defect wasn't checked systematically, but donors' levels deeper than 0.1 eV were 0.4 eV from measured ones on average, and anion vacancies' 0.6 eV; formation energies were 0.5 eV off for Schottky and Frenkel pairs, nearly all in halides, and a like calculation of neutral oxygen vacancies was 0.8 eV off."}}, "run_times": {"this_property": ["Our DFT code, r²SCAN single point, 2 runs (58 atoms): 8 s (3×3×3 k-mesh) and 33 s (90 k-points) on 16 vCPUs.", "Our DFT code, r²SCAN single point with band energies, 3 runs (58 atoms): from 10 s (36 k-points, bands at 4 k-points) to 32 s (3×3×3 k-mesh, bands at 65 k-points) on 16 vCPUs (AMD EPYC), summing to 56 s.", "Our DFT code, HSE06 single point with band energies (58 atoms, 12 k-points, bands at 2 k-points): 2.3 min on 16 vCPUs (AMD EPYC).", "Our DFT code, r²SCAN DFPT Γ-point phonons, permittivity and Born charges with their ground state (58 atoms, 3×3×3 k-mesh, further k-points of its own for the field's response): 3.0 min on 16 vCPUs (AMD EPYC).", "pydefect, finite-size charge corrections, 12 runs: 2 to 3 s each on 4 vCPUs, summing to 31 s.", "Its runs, timed or not, include those on the perfect crystal, and any on an element, but not those behind its hull of competing phases."]}}